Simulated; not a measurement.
{"film": "amorphous In–Ga–Zn oxide (In:Ga:Zn = 1:3:2)", "defect": "an oxygen vacancy", "method": "Plane-wave PAW DFT in VASP 6.6.1, with the potentials In_d, Ga_d_GW, Zn, O and H, at 450 eV, in a periodic amorphous cell of about 72 metal atoms, made self-consistent at the one k-point (¼, ¼, ¼). Each run begins with a rough one in PBEsol, which in a charged cell gives a BRMIX warning, as it starts from neutral atoms. Every run is a single point at a structure that r²SCAN relaxed in our DFT code, in a cell that a learned potential had quenched. A defect's structure is a minimum from a search about one site. It needn't be the lowest there, nor its charge the stable one. The cell has one defect for about 100 O, and a uniform background cancels any charge. Its O are matched to the perfect film's by the least movement, which also names any vacant site, and a distance from the defect is from the nearest of that site and its H. r²SCAN and LAK are meta-GGAs, and HSE06 is a screened hybrid. A shift is a core electron's binding energy, as XPS sees it, less its element's mean in the perfect cell. An initial-state shift has no hole, and is that of the depth of r²SCAN's 1s level, for the metals too. A shift with the hole comes from the cost in total energy of taking an electron from one atom's O 1s, In 3d, Ga 2p or Zn 2p shell and out of the cell, while the valence electrons relax, without spin, and the atoms and the other core electrons are held. That cost less the 1s level's depth is set against its mean over eight O, or two atoms of that metal, drawn at random from the perfect cell, and the difference is added to the initial-state shift. A defect's cell is aligned with the perfect one on the levels of the half of the atoms that lie furthest from the defect. The atoms described are any hydroxyl's O, the nearest metal to any H on metal and, where electrons are trapped, the nearby metal or pair of metals whose spheres gain most s electrons in r²SCAN. Beside an H, those must also match the metals that hold the electrons in our DFT code. If that leaves no O or no metal, the most changed one is added, which is that within 4 Å whose 1s level the defect moves most, up or down. In, Ga and Zn count as bonded to O within 2.65, 2.35 and 2.5 Å, and to H within 2.45, 2.2 and 2.25, and H to O within 1.3.", "film's_making": "The film is modelled by 8 cubic, periodic and stoichiometric cells of 168 atoms, with no surface and no hydrogen of their own. A learned potential cooled each from a melt, at 10 K/ps from 1,900 to 700 K, at no pressure. r²SCAN relaxed the cells to zero pressure, though a cube keeps a shear stress of about 1 GPa, and aged them: it put a vacancy (neutral, and +2) or a proton at each O, or a hydride beside each metal atom, relaxed, undid that and relaxed again, and kept any form that was over 0.04 eV lower with no O–O or metal–metal bond. A wider search can still find lower ones. A sputtered or ALD film isn't made so, and its structure may differ.", "known_errors": "An initial-state shift can have the wrong sign beside a defect: in our first 450 or so defects, r²SCAN's hole added 0.4 to 1.0 eV at a hydroxyl, and took 0.3 to 1.0 eV from a metal with trapped electrons, 0.2 ± 0.1 from a hydride's metal and 0.1 ± 0.2 from an O beside a vacancy. Beside a charged defect that was alone, with no free carriers, the shifts would be roughly 0.2 eV higher for each positive charge and lower for each negative one, which can be 100% of them, and that isn't added. The few drawn atoms leave the zero of the shifts with a hole unsure by about 0.04 eV, or 8% of a shift of 0.5 eV. In five defects' cells, a cutoff of 600 eV or four k-points moved r²SCAN's shifts by at most 0.01 eV, or 2% of their mean size. Between gases, such shifts were within about 5% of those of PySCF with all electrons, though each metal had only two or three gases. No larger cell was tried, and no second code has repeated a film.", "lab_check": "Against hydroxyls' measured O 1s shifts in eight crystalline hydroxides and oxyhydroxides, r²SCAN's were 14% (0.16 eV) off on average, mostly too small, which passes our bar of 25%. LAK's and HSE06's were 12% off. In amorphous InGaZnO₄, ZnGa₂O₄ and ZnAl₂O₄, seven separations of O 1s from a metal's line, less the same in that metal's own oxide, were 92% (0.23 eV) off in r²SCAN, which misses that bar, though the sources themselves scatter by 0.1 to 0.3 eV. The shifts of metal–metal bonds in GaSe and InSe had the right sign and were 33% too small, but are too few for a test. No shift at a vacancy or a hydride was checked.", "series": "XPS shifts: oxygen vacancies in amorphous In–Ga–Zn oxide (In:Ga:Zn = 1:3:2)", "cell": {"name": "cell 6, site 142", "atoms_with_no_defect": "In12 Ga36 Zn24 O96", "side_Å": 12.77, "film's_density_g/cm³": 5.48}, "charge": "+2", "metals_about_the_vacant_site_in_the_perfect_film": "Ga2Zn", "atoms_within_4_Å_of_the_defect_or_described_below,_by_their_numbers_in_this_cell,_xyz_in_Å": "the vacant site: 0.00 0.00 0.00; O 153: -0.30 0.81 1.40; Ga 30: 1.20 -0.33 1.43; Ga 32: 0.39 0.38 -2.55; Zn 49: -1.93 -0.14 1.74; O 111: 2.03 -0.08 -1.92; O 152: 2.83 0.06 0.65; O 87: 1.31 -2.26 1.27; O 137: -0.80 1.68 -2.30; O 121: -1.63 -2.07 1.45; O 105: -0.21 -1.30 -2.87; Ga 26: 0.09 2.61 2.00; Zn 64: -0.81 3.13 -1.13; Ga 19: 3.17 1.17 -0.85; O 104: 1.49 -0.48 3.29; Ga 13: -1.53 -2.41 -2.29; Zn 54: 0.47 -3.64 0.17; O 144: 1.84 2.34 2.26; O 123: 2.21 2.56 -1.72; O 124: -0.24 3.74 0.60; O 119: -3.03 -1.94 -1.34; O 81: -1.12 -3.62 -0.93; O 141: -3.72 0.21 1.32; Zn 48: 2.36 -1.83 -2.66", "about_this_form": ["A wider search in r²SCAN has since found a lower form at this site and charge."], "atoms": [{"line": "O 1s of atom 152", "is": "the most changed O within 4 Å", "neighbours_(and_how_many_O_each_metal_has)": "Ga at 1.84 Å (4 O), Ga at 1.90 Å (5 O), In at 2.11 Å (5 O)", "from_the_defect_Å": 2.9, "in_the_perfect_film": "Ga at 1.84 Å (4 O), Ga at 1.87 Å (4 O), In at 2.15 Å (5 O)", "moved_from_there_Å": 0.39, "initial-state_shift_in_r²SCAN_eV": 0.1, "of_which_the_change_from_the_perfect_film_eV": -0.42, "shift_with_the_hole_eV": {"r²SCAN": 0.1, "LAK": 0.11, "HSE06": 0.12}}, {"line": "Zn 2p of atom 49", "is": "the most changed metal within 4 Å", "neighbours": "O at 1.87, 1.92, 1.97 and 2.30 Å; nearest metal Ga at 2.87 Å", "from_the_defect_Å": 2.61, "in_the_perfect_film": "O at 1.92, 1.95, 1.96 and 2.12 Å; nearest metal Ga at 2.81 Å", "moved_from_there_Å": 0.84, "initial-state_shift_in_r²SCAN_eV": 0.06, "of_which_the_change_from_the_perfect_film_eV": -0.2, "shift_with_the_hole_eV": {"r²SCAN": 0.03, "LAK": 0.01, "HSE06": 0.03}}], "other_atoms_within_4_Å": {"columns": "the atom (and its neighbours), its distance from the defect in Å, its initial-state shift in r²SCAN, and the change in that from the perfect film, in eV", "rows": ["O 153 (Ga2Zn, was Ga2Zn2) 1.65 0.58 -0.05", "Ga 30 (4 O) 1.90 0.43 0.02", "Ga 32 (4 O) 2.60 0.13 0.20", "O 111 (Ga2Zn) 2.79 -0.20 -0.17", "O 87 (Ga2Zn, was Ga2Zn2) 2.90 0.15 -0.31", "O 137 (InGaZn) 2.96 -0.21 -0.31", "O 121 (Ga2Zn) 3.01 -0.26 -0.01", "O 105 (Ga2Zn) 3.16 0.18 0.06", "Ga 26 (4 O) 3.28 0.09 0.09", "Zn 64 (5 O) 3.43 0.12 0.05", "Ga 19 (5 O, was 4 O) 3.49 -0.09 -0.17", "O 104 (Ga2Zn2) 3.65 -0.01 -0.28", "Ga 13 (4 O) 3.66 0.30 0.08", "Zn 54 (4 O) 3.67 0.01 -0.17", "O 144 (GaZn2) 3.74 -0.67 -0.29", "O 123 (InGa2) 3.79 0.10 0.13", "O 124 (Ga2Zn) 3.79 0.06 0.11", "O 119 (Ga2Zn) 3.84 -0.12 -0.14", "O 81 (GaZn2) 3.90 0.28 -0.01", "O 141 (GaZn3) 3.96 -0.45 -0.09", "Zn 48 (4 O) 4.00 0.11 -0.15"]}, "initial-state_shifts_in_r²SCAN_of_the_cell's_95_O": {"mean_change_from_the_perfect_film_of_the_14_within_4_Å_eV": -0.13, "greatest_eV": {"here": 1.1, "at_the_same_sites_in_the_perfect_film": 0.73}, "number_over_+0.8_eV": {"here": 2, "at_the_same_sites_in_the_perfect_film": 0}}, "rough_addition_to_the_shifts_beside_the_defect_if_it_were_alone,_with_no_background_or_free_carriers,_as_a_point_charge_in_the_film's_calculated_static_permittivity_eV": 0.46, "mean_seconds_for_one_hole_on_16_vCPUs,_with_the_last_two_starting_from_r²SCAN's_orbitals": {"the start in PBEsol": 188, "r²SCAN": 327, "LAK": 318, "HSE06": 2267}, "run_times": ["r²SCAN ground state, with core levels and field gradients, in VASP, 2 runs (167 to 168 atoms): 730 to 1,169 s each on 16 vCPUs (AMD EPYC).", "single points with a core hole in r²SCAN, then LAK, then HSE06, in VASP, 2 runs (167 atoms): 2,839 to 3,362 s each on 16 vCPUs (AMD EPYC).", "LAK ground state, with core levels and field gradients, in VASP (167 atoms): 765 s on 16 vCPUs (AMD EPYC).", "HSE06 ground state, with core levels and field gradients, in VASP (167 atoms): 4,081 s on 16 vCPUs (Intel Xeon)."]}